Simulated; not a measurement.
{"material": "amorphous SiO₂/largely crystalline HfO₂ with an oxide layer of 75% Sr and 25% Mg", "family": "dipole layers between amorphous silica and largely crystalline hafnia", "design": {"dopant": "Mg", "codopant": "Sr", "share": 75}, "added_cations_1e14_per_cm2": {"Mg": 1.81, "Sr": 5.44}, "method": "Learned potentials made this structure. NEP89 quenched the two films, and PET-MAD relaxed them, and then, with every mass set to 25 u, melted the middle of the stack at 5000 K, held it at 3200 K for 4.5 ps, cooled it to 1400 K in 9 ps and then to 100 K, and relaxed it. r²SCAN at 500 eV (PAW, Γ point, dipole correction) then relaxed it for up to 12 steps, towards 0.12 eV/Å. Atoms tagged 0 stayed where the potentials put them, and those tagged 2 moved as one body. The undoped stacks' and crystalline oxides' values were calculated beforehand in the DFT code, with the same PAW files. A threshold shift is the vacuum step of a blank, which is the same stack with a layer of HfO₂, less this stack's.", "check_against_measurements": "This method missed its check: for six elements, differences between mean shifts were 0.32 V off, where 0.25 was allowed and predicting no change gives 0.44. That supports a large change's direction, and not its size. The other quantities are unchecked. Measured with Sr alone, in other stacks: the most negative of five caps of unknown dose (Kirsch et al., Applied Physics Letters, 2008), whose shifts were 0.25 to 0.6 V in size (Sivasubramani et al., VLSI Symposium 2007).", "limits": "There is no silicon channel, gate metal or fixed charge, and the layer was put at the interface by hand. The potentials have no explicit long-range electrostatics. PET-MAD's energies favour large dipoles more than r²SCAN's do, so it probably exaggerates differences between layers. The slab's free faces can set its gap. The melt's height is fixed by an assumed volume for each oxide, which the added thickness mostly repeats.", "note": "This is one small glass. Its step scatters from glass to glass by 0.6 to 1.2 V, depending on the layer, so only the mean of many is a prediction. A state's shares are as the DFT code divides it among the atoms, and another division would give other shares.", "zero_of_the_shifts": "The blank only adds HfO₂ to HfO₂, which should shift nothing, yet its vacuum step lies 0.26 ± 0.05 V from that of the stack with no layer, for an unknown cause. So the zero of these shifts is unsure by about that much, and those from the blank were mostly more negative than the measured ones.", "threshold_shift_of_all_cells_V": {"mean": -1.016, "standard_error": 0.078, "cells": 127, "mean_from_the_stack_with_no_layer": -0.744}, "r2SCAN": {"vacuum_step_hafnia_less_silica_eV": -0.556, "slab_gap_eV": 3.815, "highest_filled_state_shares": {"O": 0.94, "Si": 0.05, "Hf": 0.0, "Sr": 0.01, "Mg": 0.0}, "lowest_empty_state_shares": {"O": 0.52, "Si": 0.04, "Hf": 0.33, "Sr": 0.07, "Mg": 0.04}, "threshold_shift_V": -0.546, "largest_force_left_eV_per_angstrom": 0.117, "dopants": {"Mg": {"effective_coordination_number": 3.64, "oxygen_bond_angstrom": 1.964, "share_of_its_oxygens_on_Si": 1.0, "share_of_its_oxygens_on_Hf": 0.0}, "Sr": {"effective_coordination_number": 5.16, "oxygen_bond_angstrom": 2.508, "share_of_its_oxygens_on_Si": 0.71, "share_of_its_oxygens_on_Hf": 0.43}}, "Si_O_Si_bridges": 39, "oxygens_on_one_Si": 18, "O_O_bonds": 0}, "structure_from_the_learned_potentials": {"cell_angstrom": [10.5, 10.5, 29.0], "elements": "O Si O Si O O Si Si O Si O Si O O O O Si O O O O Si Si O O O Si O O O O O Si O O O O Si O O O O Si O O Si Si Si O O O Si O O Si O O O O O O Si Si O O O O O Si Si Si Si O O O O O Hf O Hf O Hf O O O O Hf O O O Hf O O O Hf Hf O O O O O Hf O O O Hf O O O O O Hf Hf Hf Hf Hf Hf O O Hf O O O O Hf Hf O Hf O O Hf O Hf O O O O Hf Hf Hf O O O O Sr Sr Sr Mg O O O O Sr O Mg O Sr O O Sr", "tags": "1100011110000011101010000110011010101000100101000000110010011111111111001212111211112212122112111112212212221221121221222122121222221111221212111111111111111111", "positions_angstrom": [[4.396, 6.914, 13.166], [5.688, 10.261, 10.976], [5.775, 4.204, 5.609], [0.482, 7.724, 6.252], [7.397, 4.171, 7.619], [2.869, 3.501, 9.905], [5.288, 6.602, 14.535], [4.746, 7.482, 11.734], [9.296, 3.342, 10.857], [7.151, 4.893, 6.172], [1.87, 5.605, 8.487], [2.647, 4.184, 8.498], [4.549, 8.046, 6.51], [10.038, 4.964, 7.483], [6.771, 2.539, 9.633], [7.536, 5.114, 10.137], [6.614, 6.368, 9.762], [0.224, 9.252, 5.708], [7.62, 7.64, 9.73], [6.677, 8.81, 7.623], [4.387, 10.178, 9.937], [1.114, 0.074, 6.16], [10.056, 5.0, 5.852], [2.691, 8.866, 8.413], [0.391, 0.531, 7.528], [0.846, 1.955, 11.666], [1.509, 3.098, 12.75], [0.072, 7.45, 7.828], [1.223, 1.496, 5.379], [0.007, 6.02, 10.121], [2.015, 9.977, 10.766], [8.544, 4.627, 5.348], [3.106, 9.119, 9.991], [0.797, 4.043, 5.372], [1.373, 9.733, 13.591], [3.434, 2.932, 5.663], [6.975, 10.163, 9.993], [5.918, 7.465, 7.141], [4.088, 4.281, 7.762], [10.306, 6.548, 5.37], [5.557, 6.293, 10.989], [8.363, 1.619, 7.714], [0.286, 5.98, 8.508], [3.045, 2.513, 12.689], [2.669, 10.062, 6.214], [7.287, 2.127, 16.346], [9.507, 0.617, 8.336], [7.537, 9.067, 8.968], [5.611, 6.534, 8.433], [2.092, 7.518, 6.2], [8.942, 9.605, 8.441], [4.738, 3.371, 6.566], [5.688, 1.002, 11.965], [9.999, 1.105, 9.787], [7.131, 2.637, 8.103], [1.788, 3.089, 7.625], [0.593, 7.23, 12.545], [5.706, 2.26, 7.336], [6.842, 6.506, 6.204], [9.139, 5.471, 12.265], [5.596, 8.857, 11.82], [9.739, 1.851, 11.22], [8.188, 4.385, 11.464], [7.123, 3.649, 12.398], [1.167, 4.613, 12.21], [3.461, 7.757, 10.769], [6.835, 6.488, 14.368], [1.719, 7.425, 14.933], [0.761, 8.25, 13.891], [0.154, 5.863, 11.78], [1.808, 2.898, 5.988], [3.081, 8.616, 6.848], [5.493, 7.937, 19.34], [1.975, 9.021, 23.648], [8.478, 3.179, 16.657], [5.475, 9.019, 23.644], [1.973, 8.054, 19.885], [0.222, 6.854, 19.559], [0.976, 2.651, 14.19], [3.726, 2.622, 23.21], [3.14, 8.018, 17.676], [1.894, 9.477, 18.401], [5.499, 5.459, 19.96], [0.058, 5.584, 17.985], [3.728, 4.091, 21.819], [7.227, 4.09, 21.828], [5.391, 4.264, 18.122], [1.984, 6.578, 23.593], [0.312, 3.049, 18.02], [0.225, 4.094, 21.832], [7.224, 2.617, 23.215], [7.244, 5.318, 17.977], [5.489, 0.277, 19.939], [8.974, 6.577, 23.6], [1.924, 4.242, 18.265], [0.25, 1.645, 19.497], [4.76, 7.734, 15.603], [7.369, 0.89, 17.558], [3.428, 0.278, 17.911], [1.979, 3.77, 23.64], [7.229, 1.365, 21.629], [3.759, 6.962, 19.529], [3.733, 6.619, 21.634], [0.218, 1.368, 21.634], [1.948, 5.501, 19.905], [5.478, 5.208, 22.116], [0.223, 9.34, 21.834], [7.228, 6.618, 21.638], [3.864, 5.633, 17.996], [3.724, 9.339, 21.828], [8.973, 3.768, 23.648], [9.094, 4.197, 18.281], [3.722, 1.578, 19.415], [3.726, 7.87, 23.221], [3.034, 6.597, 16.128], [0.225, 7.873, 23.228], [8.975, 5.209, 22.124], [0.213, 8.25, 17.979], [5.476, 1.325, 23.58], [7.225, 7.87, 23.224], [3.724, 1.364, 21.628], [8.873, 0.16, 19.934], [7.227, 9.337, 21.83], [5.477, 6.575, 23.594], [9.086, 9.351, 18.373], [0.224, 2.621, 23.218], [7.664, 8.183, 17.624], [5.476, 10.453, 22.111], [0.227, 6.62, 21.642], [8.973, 9.02, 23.652], [1.974, 10.456, 22.117], [5.473, 3.767, 23.641], [7.2, 6.83, 19.438], [4.419, 5.333, 15.159], [8.967, 5.463, 19.997], [8.834, 2.687, 19.589], [1.973, 1.329, 23.585], [8.974, 10.457, 22.118], [7.138, 1.428, 19.571], [1.978, 5.21, 22.118], [3.613, 3.083, 17.906], [8.971, 1.326, 23.591], [0.206, 0.252, 17.978], [5.636, 2.775, 19.432], [2.021, 1.37, 9.381], [9.972, 0.663, 14.615], [5.056, 3.342, 11.069], [2.147, 0.482, 12.434], [9.838, 8.56, 14.611], [5.892, 2.951, 16.564], [8.933, 1.122, 12.368], [8.96, 7.987, 19.838], [8.706, 6.742, 15.602], [1.926, 0.223, 20.009], [7.196, 1.774, 13.0], [2.064, 4.826, 16.349], [5.407, 9.33, 17.313], [7.455, 1.408, 14.918], [2.009, 2.692, 19.784], [3.413, 3.117, 15.295]]}, "structure_after_r2SCAN": {"cell_angstrom": [10.5, 10.5, 29.0], "elements": "O Si O Si O O Si Si O Si O Si O O O O Si O O O O Si Si O O O Si O O O O O Si O O O O Si O O O O Si O O Si Si Si O O O Si O O Si O O O O O O Si Si O O O O O Si Si Si Si O O O O O Hf O Hf O Hf O O O O Hf O O O Hf O O O Hf Hf O O O O O Hf O O O Hf O O O O O Hf Hf Hf Hf Hf Hf O O Hf O O O O Hf Hf O Hf O O Hf O Hf O O O O Hf Hf Hf O O O O Sr Sr Sr Mg O O O O Sr O Mg O Sr O O Sr", "tags": "1100011110000011101010000110011010101000100101000000110010011111111111001212111211112212122112111112212212221221121221222122121222221111221212111111111111111111", "positions_angstrom": [[4.245, 6.808, 13.118], [5.625, 10.224, 10.968], [5.775, 4.204, 5.609], [0.482, 7.724, 6.252], [7.397, 4.171, 7.619], [2.85, 3.497, 9.902], [5.039, 6.431, 14.536], [4.675, 7.455, 11.742], [9.24, 3.349, 10.83], [7.151, 4.893, 6.172], [1.87, 5.605, 8.487], [2.647, 4.184, 8.498], [4.549, 8.046, 6.51], [10.038, 4.964, 7.483], [6.768, 2.534, 9.631], [7.479, 5.096, 10.114], [6.6, 6.38, 9.764], [0.224, 9.252, 5.708], [7.632, 7.628, 9.71], [6.677, 8.81, 7.623], [4.363, 10.133, 9.901], [1.114, 0.074, 6.16], [10.056, 5.0, 5.852], [2.691, 8.866, 8.413], [0.391, 0.531, 7.528], [0.781, 1.983, 11.591], [1.384, 3.115, 12.703], [0.072, 7.45, 7.828], [1.223, 1.496, 5.379], [-0.056, 5.997, 10.095], [1.997, 9.973, 10.779], [8.544, 4.627, 5.348], [3.073, 9.101, 9.992], [0.797, 4.043, 5.372], [1.16, 9.761, 13.608], [3.434, 2.932, 5.663], [6.944, 10.117, 10.024], [5.918, 7.465, 7.141], [4.088, 4.281, 7.762], [10.306, 6.548, 5.37], [5.555, 6.326, 10.994], [8.363, 1.619, 7.714], [0.286, 5.98, 8.508], [2.924, 2.537, 12.688], [2.669, 10.062, 6.214], [6.821, 1.923, 16.193], [9.507, 0.617, 8.336], [7.537, 9.067, 8.968], [5.611, 6.534, 8.433], [2.092, 7.518, 6.2], [8.942, 9.605, 8.441], [4.738, 3.371, 6.566], [5.578, 1.005, 11.896], [9.971, 1.085, 9.788], [7.131, 2.637, 8.103], [1.788, 3.089, 7.625], [0.417, 7.301, 12.438], [5.706, 2.26, 7.336], [6.842, 6.506, 6.204], [9.038, 5.473, 12.24], [5.49, 8.853, 11.866], [9.669, 1.856, 11.196], [8.114, 4.367, 11.439], [7.061, 3.623, 12.371], [1.063, 4.649, 12.209], [3.414, 7.727, 10.747], [6.586, 6.285, 14.426], [1.345, 7.393, 14.856], [0.482, 8.29, 13.803], [0.044, 5.882, 11.749], [1.808, 2.898, 5.988], [3.081, 8.616, 6.848], [4.938, 7.832, 19.178], [1.395, 8.914, 23.425], [7.975, 3.011, 16.48], [4.895, 8.912, 23.42], [1.389, 7.964, 19.656], [-0.353, 6.763, 19.331], [0.777, 2.6, 14.094], [3.146, 2.515, 22.987], [2.625, 7.925, 17.488], [1.321, 9.369, 18.162], [4.942, 5.344, 19.748], [-0.518, 5.503, 17.726], [3.148, 3.984, 21.596], [6.648, 3.983, 21.605], [4.871, 4.163, 17.944], [1.404, 6.471, 23.369], [-0.236, 2.957, 17.811], [-0.355, 3.987, 21.608], [6.645, 2.51, 22.991], [6.696, 5.181, 17.783], [4.916, 0.173, 19.7], [8.395, 6.47, 23.376], [1.374, 4.143, 18.038], [-0.314, 1.541, 19.272], [4.426, 7.566, 15.548], [6.906, 0.681, 17.394], [2.842, 0.196, 17.678], [1.399, 3.663, 23.416], [6.649, 1.258, 21.405], [3.196, 6.874, 19.333], [3.154, 6.512, 21.41], [-0.362, 1.261, 21.41], [1.368, 5.405, 19.674], [4.898, 5.102, 21.893], [-0.357, 9.233, 21.611], [6.648, 6.511, 21.414], [3.34, 5.534, 17.823], [3.144, 9.232, 21.604], [8.393, 3.662, 23.424], [8.537, 4.099, 18.073], [3.157, 1.472, 19.2], [3.147, 7.764, 22.997], [2.662, 6.471, 15.974], [-0.355, 7.766, 23.004], [8.395, 5.103, 21.9], [-0.378, 8.157, 17.743], [4.897, 1.219, 23.357], [6.646, 7.763, 23.001], [3.144, 1.258, 21.405], [8.331, 0.07, 19.733], [6.648, 9.23, 21.606], [4.897, 6.468, 23.37], [8.497, 9.275, 18.165], [-0.356, 2.515, 22.995], [7.106, 8.057, 17.453], [4.896, 10.346, 21.888], [-0.352, 6.513, 21.419], [8.393, 8.914, 23.429], [1.394, 10.35, 21.893], [4.893, 3.66, 23.417], [6.654, 6.733, 19.222], [4.118, 5.168, 15.098], [8.416, 5.371, 19.775], [8.264, 2.59, 19.37], [1.394, 1.223, 23.361], [8.394, 10.35, 21.894], [6.58, 1.334, 19.377], [1.398, 5.103, 21.894], [3.087, 2.991, 17.731], [8.392, 1.22, 23.368], [-0.364, 0.171, 17.712], [5.097, 2.677, 19.251], [1.993, 1.368, 9.395], [9.723, 0.674, 14.673], [5.001, 3.345, 11.061], [1.974, 0.482, 12.447], [9.532, 8.608, 14.447], [5.407, 2.702, 16.436], [8.863, 1.136, 12.346], [8.397, 7.905, 19.638], [8.554, 6.712, 15.492], [1.339, 0.113, 19.771], [7.081, 1.731, 12.912], [1.62, 4.735, 16.136], [4.882, 9.259, 17.18], [7.097, 1.214, 14.782], [1.446, 2.587, 19.562], [3.108, 2.954, 15.217]]}, "run_times": ["melt and quench of 2 cells with the learned potential PET-MAD, 64 runs (160 atoms): 2,063 to 6,401 s each on 4 vCPUs (AMD EPYC, Intel Xeon).", "r²SCAN relaxation, 127 runs (160 atoms): 87 to 799 s each on 16 vCPUs (AMD EPYC, Intel Xeon).", "HSE06 single point, 4 runs (160 atoms): 402 to 529 s each on 16 vCPUs (AMD EPYC)."]}